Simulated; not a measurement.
{"formula": "Ta2Ru5B2P", "space_group": "P4/mbm", "property": "electric field gradients and quadrupole couplings", "method": {"name": "r²SCAN", "program": "dft", "known_error": "In our tests on 74 crystals, 83 quadrupole couplings of various elements lay typically 10% from the measured ones, and within 25% four times in five, though small ones can be far off."}, "notes": ["The gradients are for atoms at rest. Vzz is the tensor's principal value of largest size. A coupling is the size of eQVzz/h, for the isotope's tabulated quadrupole moment Q (Stone, IAEA, INDC(NDS)-0833, 2021). A site's number counts its element's sites in the structure's order.", "Spin–orbit coupling is left out, which can move the gradients at and beside Ta. In our tests it moved some heavy elements' by next to nothing, and Bi's in Bi₂Se₃ by over half."], "caution": "Some of these results are doubtful; see the notes after them.", "structure": {"cell": {"a": 9.199, "c": 2.923}, "sites": [["Ta", "4g", 0.176, 0.676, 0], ["Ru", "2c", 0, 0.5, 0.5], ["Ru", "8j", 0.0668, 0.2083, 0.5], ["B", "4g", 0.3751, 0.8751, 0], ["P", "2a", 0, 0, 0]], "relaxed_in": "r²SCAN", "starting_structure": "a guess, made by putting other elements into another crystal's structure, and relaxing or resizing it with learned potentials"}, "values": {"sites": {"Ta": {"Vzz_1e21_V_per_m2": 24.8, "asymmetry": 0.79, "isotope": "181Ta", "quadrupole_coupling_size_MHz": 1903, "highest_NQR_line_MHz": 381}, "Ru1": {"Vzz_1e21_V_per_m2": 4.94, "asymmetry": 0.02, "isotope": "101Ru", "quadrupole_coupling_size_MHz": 54.9, "highest_NQR_line_MHz": 16.5}, "Ru2": {"Vzz_1e21_V_per_m2": -4.82, "asymmetry": 0.05, "isotope": "101Ru", "quadrupole_coupling_size_MHz": 53.6, "highest_NQR_line_MHz": 16.1}, "B": {"Vzz_1e21_V_per_m2": -0.19, "asymmetry": 0.23, "Vzz_axis": "along c", "isotope": "11B", "quadrupole_coupling_size_MHz": 0.189, "highest_NQR_line_MHz": 0.095}, "P": {"Vzz_1e21_V_per_m2": 2.92, "asymmetry": 0.0}}}, "ground_state": {"method": "r²SCAN", "program": "dft", "energy_above_hull_meV_per_atom": 0, "magnetic_order": "none"}, "notes_on_the_results": {"notes": ["By Löwdin's projections, B's p orbital along the axis of Vzz holds 0.86 electrons, and the two across it 0.89 each on average. These counts move charge from anions to cations, so they compare only between sites with like neighbours, and to about 0.03 electron. In our tests an imbalance of under 0.2 electron followed the gradient poorly.", "At Ta, Ru1, Ru2 and P, a coarser mesh of k-points may change the gradient by up to a quarter, or by 0.04 × 10²¹ V/m² where it is small."]}, "run_times": {"this_property": ["r²SCAN single point with electric field gradients, 2 runs (20 atoms): 11 s (352 k-points) and 19 s (750 k-points) on 16 vCPUs (AMD EPYC).", "r²SCAN single point (20 atoms, 352 k-points): 17 s on 16 vCPUs (AMD EPYC).", "Together these used 13 vCPU-minutes."]}}